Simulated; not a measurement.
{"formula": "Nb2PtBe2", "space_group": "P4/mbm", "property": "electric field gradients and quadrupole couplings", "method": {"name": "r²SCAN", "program": "dft", "known_error": "These runs use's own PAW data, which differ from the ground state's."}, "notes": ["The gradients are for atoms at rest. Vzz is the tensor's principal value of largest size. A coupling is the size of eQVzz/h, for the isotope's tabulated quadrupole moment Q (Stone, IAEA, INDC(NDS)-0833, 2021).", "Spin–orbit coupling is left out, which can move the gradients at and beside Pt. In our tests it moved some heavy elements' by next to nothing, and Bi's in Bi₂Se₃ by over half.", "We haven't compared a gradient at Pt with measurement, so the known error doesn't cover it."], "caution": "Some of these results are doubtful; see the notes after them.", "values": {"sites": {"Nb": {"Vzz_1e21_V_per_m2": -5.97, "asymmetry": 0.56, "isotope": "93Nb", "quadrupole_coupling_size_MHz": 46.2, "highest_NQR_line_MHz": 7.51}, "Pt": {"Vzz_1e21_V_per_m2": 7.11, "asymmetry": 0.0, "Vzz_axis": "along c"}, "Be": {"Vzz_1e21_V_per_m2": 0.03}}}, "structure": {"cell": {"a": 6.024, "c": 3.681}, "sites": [["Nb", "4g", 0.1704, 0.6704, 0], ["Pt", "2b", 0, 0, 0.5], ["Be", "4h", 0.3719, 0.8719, 0.5]], "relaxed_in": "r²SCAN", "starting_structure": "a calculated one from the Open Quantum Materials Database"}, "ground_state": {"method": "r²SCAN", "program": "dft", "energy_above_hull_meV_per_atom": 0, "magnetic_order": "none"}, "notes_on_the_results": {"notes": ["By Löwdin's projections in the DFT code, Pt's d orbitals hold 8.66 electrons, and dxy + dx²−y² − (dxz + dyz)/2 − dz² is −0.14, with z along the axis of Vzz. These counts move charge from anions to cations, so they compare only between sites with like neighbours, and to about 0.03 electron. A positive imbalance makes Vzz more positive, but uneven p orbitals, which aren't counted, often outweigh it.", "The gradient at Pt is what is left of large parts that cancel.", "At Nb and Be, a coarser mesh of k-points may change the gradient by up to a quarter, or by 0.04 × 10²¹ V/m² where it is small.", "At Be the asymmetry comes out as 0.15, and 9Be's coupling and highest NQR line as 0.034 and 0.017 MHz. Only Vzz is given as a value, and it shows only that the gradient is near zero, since in a metal so small a one may be mostly the k-mesh's noise."]}, "run_times": {"this_property": ["r²SCAN single point with electric field gradients (10 atoms, 2,940 k-points): 93 s on 4 vCPUs (Intel Xeon).", "r²SCAN single point with electric field gradients on a coarser k-mesh as a check (10 atoms, 1,408 k-points): 58 s on 4 vCPUs (Intel Xeon).", "r²SCAN single point (10 atoms, 648 k-points): 27 s on 4 vCPUs (Intel Xeon).", "Together these used 12 vCPU-minutes."]}}